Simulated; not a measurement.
{"molecule": "BHMeCl", "what": "The cross section and rate for the ionisation of chloro(methyl)borane by electrons, with its polarisability, in the gas", "formula": "CH4BCl", "ligands": {"Me": "methyl"}, "about": "Each species is calculated as one molecule in vacuum, in its lowest form found. Molecules are chosen to fill series, and some have never been made.", "series": ["The ions of MHMeCl, in the gas"], "method": {"structure": "The lowest form found of the neutral, a singlet, from starts that the learned potential OrbMol-v2 proposed. It was relaxed in ωB97X-D3(BJ), in PySCF.", "cross_section": "The binary-encounter-Bethe (BEB) model of Kim and Rudd (Phys. Rev. A 50, 3954), a formula with no fitted constant, on the binding and kinetic energies of Hartree–Fock orbitals from PySCF 2.15.1. Those are in def2-TZVP. The level with the largest share (96%) of the orbital that ωB97X-D3(BJ)'s ion lacks is moved to ωB97M-V's vertical ionisation energy, as is any that lies above that, and the others keep Hartree–Fock's energies, which are often too deep. The rates depend strongly on those levels, so they're rougher than the peak. It's the total over all the ions that a collision gives, but leaves out excitation followed by autoionisation. Orbitals of like energies are listed together. Atoms beyond Ne have that basis uncontracted, and SBKJC core potentials, after Huo and Kim (Chem. Phys. Lett. 319, 576). Ionisation from those cores is left out.", "on_G₀W₀'s_levels": "The same sum, on ωB97X-D3(BJ)'s orbitals in that basis, with their binding energies from PySCF's G₀W₀ (density-fitted, by analytic continuation), and with no level moved. Each estimates a band of the photoelectron spectrum, without spin–orbit coupling, though beyond about 20 eV a real band often breaks up into satellites. Levels that DFT puts deeper than 40 eV only keep DFT's energies, and are marked so. A level's make-up is Löwdin's, in the free atoms' orbitals.", "dipole_and_polarisability": "ωB97M-V without its VV10 term, in PySCF, with all electrons in x2c-TZVPPall and diffuse functions. The polarisability is the electronic part alone, from the dipole in small static fields."}, "checks_against_measurements": ["On 13 measured peak cross sections of main-group molecules (etchants, CO2 and halides of Si, Ga, Ge and Sn), BEB on Hartree–Fock's levels is off by a mean of 1.54 Å² (20.6%), and it misses the limits that were set beforehand (20% in values, 50% in their differences, and 85% of those with the right sign). Its mean signed error is -9.8%, and its largest is 3.71 Å². Its differences between related molecules are 38% off, and 10 of the 11 that are clearly not zero have the right sign. On those 13, BEB on G₀W₀'s levels is off by 22.7%, and misses the limits too. On 7 more (alcohols, oxides of nitrogen and C2H2), which are too few to judge, the two are off by 12.5% and 20.6%, or 16.1% and 19.5% with a rough value for SiMe4.", "The rates, and the cross sections away from the peak, aren't checked.", "On 240 measured photoelectron bands up to 20 eV, of 50 small closed-shell molecules with no metal (matched in order), G₀W₀ is off by a mean of 0.24 eV (1.6%) and at most 1.0 eV, which passes the limit of 3% that was set beforehand. On 58 measured first bands of closed shells, many with heavy atoms, G₀W₀ is off by a mean of 0.15 eV (1.3%) and at most 0.5 eV, which passes the limit of 3% that was set beforehand. Radicals' aren't checked.", "On 16 measured polarisabilities (of hydrides, halides, three metallocenes and OsO4), ωB97M-V is off by a mean of 0.31 Å³ (3.6%), which passes the limit of 6% that was set beforehand, as do its trends. It had no case like this one, so this counts as unchecked."], "vertical_ionisation_energy_eV": {"ωB97M-V": 11.03, "PBE0-D3(BJ)": 10.84, "r²SCAN-D4": 10.69, "B2GP-PLYP-D3(BJ)": 11.09, "CCSD(T)": 11.19}, "Hartree–Fock_orbitals_[binding_eV,kinetic_eV,electrons]": [[11.7, 26.6, 2, "moved to the ionisation energy"], [12.9, 22.6, 2], [13.8, 26.3, 2], [14.4, 26.9, 2], [15.3, 24.7, 2], [16.1, 23.2, 2], [18.3, 26.3, 2], [26.2, 33.2, 2], [30.1, 15.8, 2], [208.3, 296.8, 2], [305.0, 435.8, 2]], "BEB_cross_section_Å²": {"12 eV": 0.112, "15 eV": 0.756, "20 eV": 2.69, "30 eV": 5.48, "50 eV": 7.74, "70 eV": 8.17, "100 eV": 7.88, "200 eV": 6.14, "500 eV": 3.54, "1000 eV": 2.13}, "its_peak": {"eV": 72, "Å²": 8.17}, "BEB_rate_coefficient_for_Maxwellian_electrons_m³_per_s": {"kT = 2 eV": {"value": 1.1e-16, "with_the_methods'_highest_and_lowest_ionisation_energies": [1.1e-16, 1.3e-16]}, "kT = 3 eV": {"value": 1.2e-15, "with_the_methods'_highest_and_lowest_ionisation_energies": [1.1e-15, 1.3e-15]}, "kT = 5 eV": {"value": 9.1e-15, "with_the_methods'_highest_and_lowest_ionisation_energies": [8.9e-15, 9.5e-15]}, "kT = 10 eV": {"value": 5.3e-14, "with_the_methods'_highest_and_lowest_ionisation_energies": [5.3e-14, 5.4e-14]}}, "on_G₀W₀'s_levels": {"G₀W₀_levels_[binding_eV,kinetic_eV,electrons,make-up]": [[11.3, 27.1, 2, "68% Cl 3p"], [12.5, 23.0, 2, "86% Cl 3p"], [13.2, 26.5, 2, "32% Cl 3p, 31% H 1s"], [13.6, 27.4, 2, "37% C 2p, 30% Cl 3p"], [14.7, 24.9, 2, "55% C 2p, 32% H 1s"], [15.4, 23.3, 2, "38% C 2p, 25% H 1s"], [17.1, 27.1, 2, "27% Cl 3p, 25% B 2s"], [23.2, 33.9, 2, "48% C 2s, 32% H 1s"], [25.7, 16.0, 2, "75% Cl 3s"], [187.7, 296.3, 2, "99% B 1s", "DFT's"], [279.1, 435.4, 2, "99% C 1s", "DFT's"]], "BEB_cross_section_Å²": {"12 eV": 0.0763, "15 eV": 0.877, "20 eV": 3.03, "30 eV": 6.05, "50 eV": 8.4, "70 eV": 8.8, "100 eV": 8.44, "200 eV": 6.53, "500 eV": 3.75, "1000 eV": 2.25}, "its_peak": {"eV": 70, "Å²": 8.8}, "BEB_rate_coefficient_for_Maxwellian_electrons_m³_per_s": {"kT = 2 eV": 1.2e-16, "kT = 3 eV": 1.3e-15, "kT = 5 eV": 1e-14, "kT = 10 eV": 5.9e-14}, "agreement": "Its first level, at 11.29 eV, is 2% above ωB97M-V's vertical ionisation energy. Its peak is 8% above that on Hartree–Fock's levels, and its rate at kT = 3 eV is 11% above theirs."}, "in_ωB97M-V": {"dipole_moment_D": 1.34, "mean_polarisability_Å³": 6.34}, "atoms_in_ωB97X-D3(BJ)_Å": "B 0.000 0.000 0.000; H -1.183 0.112 0.117; C 0.663 -1.051 -0.937; H 0.454 -2.047 -0.524; H 1.743 -0.942 -1.040; H 0.193 -1.040 -1.926; Cl 0.972 1.080 0.985", "run_times": ["ωB97X-D3(BJ) relaxations of a neutral species, with its vibrations, and its single points in four functionals and with spin–orbit coupling, and its ions at that structure, its Hartree–Fock orbitals and its dipole in small fields, in PySCF (7 atoms): 205 s on 4 vCPUs (AMD EPYC).", "ωB97X-D3(BJ) single points of a neutral and its cation, with the neutral's Hartree–Fock orbitals and G0W0 levels, in PySCF (7 atoms): 23 s on 4 vCPUs (AMD EPYC)."]}